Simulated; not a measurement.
{"material": "amorphous SiO₂/largely crystalline HfO₂ with an oxide layer of 50% La and 50% Zr", "family": "dipole layers between amorphous silica and largely crystalline hafnia", "design": {"dopant": "Zr", "codopant": "La", "share": 50}, "added_cations_1e14_per_cm2": {"La": 3.63, "Zr": 3.63}, "method": "Learned potentials made this structure. NEP89 quenched the two films, and PET-MAD relaxed them, and then, with every mass set to 25 u, melted the middle of the stack at 5000 K, held it at 3200 K for 4.5 ps, cooled it to 1400 K in 9 ps and then to 100 K, and relaxed it. r²SCAN at 500 eV (PAW, Γ point, dipole correction) then relaxed it for up to 12 steps, towards 0.12 eV/Å. Atoms tagged 0 stayed where the potentials put them, and those tagged 2 moved as one body. The undoped stacks' and crystalline oxides' values were calculated beforehand in the DFT code, with the same PAW files. A threshold shift is the vacuum step of a blank, which is the same stack with a layer of HfO₂, less this stack's.", "check_against_measurements": "This method missed its check: for six elements, differences between mean shifts were 0.32 V off, where 0.25 was allowed and predicting no change gives 0.44. That supports a large change's direction, and not its size. The other quantities are unchecked. No measured shift was compared for Zr.", "limits": "There is no silicon channel, gate metal or fixed charge, and the layer was put at the interface by hand. The potentials have no explicit long-range electrostatics. PET-MAD's energies favour large dipoles more than r²SCAN's do, so it probably exaggerates differences between layers. The slab's free faces can set its gap. The melt's height is fixed by an assumed volume for each oxide, which the added thickness mostly repeats.", "note": "This is one small glass. Its step scatters from glass to glass by 0.6 to 1.2 V, depending on the layer, so only the mean of many is a prediction. A state's shares are as the DFT code divides it among the atoms, and another division would give other shares.", "zero_of_the_shifts": "The blank only adds HfO₂ to HfO₂, which should shift nothing, yet its vacuum step lies 0.26 ± 0.05 V from that of the stack with no layer, for an unknown cause. So the zero of these shifts is unsure by about that much, and those from the blank were mostly more negative than the measured ones.", "threshold_shift_of_all_cells_V": {"mean": -0.437, "standard_error": 0.067, "cells": 128, "mean_from_the_stack_with_no_layer": -0.173}, "r2SCAN": {"vacuum_step_hafnia_less_silica_eV": -1.575, "slab_gap_eV": 4.016, "highest_filled_state_shares": {"O": 0.95, "Si": 0.02, "Hf": 0.02, "Zr": 0.02, "La": 0.0}, "lowest_empty_state_shares": {"O": 0.4, "Si": 0.0, "Hf": 0.6, "Zr": 0.0, "La": 0.0}, "threshold_shift_V": -0.81, "largest_force_left_eV_per_angstrom": 0.361, "dopants": {"La": {"effective_coordination_number": 4.72, "oxygen_bond_angstrom": 2.373, "share_of_its_oxygens_on_Si": 0.79, "share_of_its_oxygens_on_Hf": 0.21}, "Zr": {"effective_coordination_number": 4.85, "oxygen_bond_angstrom": 2.055, "share_of_its_oxygens_on_Si": 0.42, "share_of_its_oxygens_on_Hf": 0.42}}, "Si_O_Si_bridges": 37, "oxygens_on_one_Si": 22, "O_O_bonds": 0}, "structure_from_the_learned_potentials": {"cell_angstrom": [10.5, 10.5, 30.0], "elements": "O Si Si Si O O O Si O O O Si Si O Si O Si Si Si O Si O O Si O O O Si Si O O O O O Si O O Si O O Si O O O O Si O O Si O O O O Si O Si O O O Si Si O O Si O O O O O O O O Hf O O Hf O O O O Hf O O Hf Hf O Hf O O O Hf O Hf O O O O O Hf O Hf O O O Hf O O Hf O O Hf Hf O O Hf O O O O Hf Hf O O O O Hf O Hf O O Hf O O O Hf O O O Hf O Hf O O Hf Zr La La O La O O O O O O O O O Zr O Zr O Zr O La O", "tags": "1110001111100100011011100101100111000101100000110010101100000111001000012121221112122112221111122121211122121111212222112211112222121122222211211111111111111111111111", "positions_angstrom": [[10.008, 4.376, 10.29], [3.158, 6.802, 13.82], [6.724, 6.948, 9.395], [1.159, 3.825, 6.278], [6.919, 7.622, 6.294], [6.469, 1.469, 6.516], [7.257, 1.988, 11.001], [8.789, 5.199, 11.091], [6.377, 8.143, 13.164], [5.077, 0.848, 10.391], [9.668, 3.036, 18.375], [8.874, 3.632, 6.604], [10.361, 4.846, 8.779], [2.169, 10.432, 10.742], [3.841, 4.795, 6.082], [1.033, 4.197, 7.865], [7.846, 0.888, 7.193], [6.782, 0.67, 10.176], [3.803, 10.247, 10.464], [4.77, 3.497, 5.683], [5.222, 7.906, 12.047], [10.132, 0.753, 10.769], [0.251, 9.14, 12.545], [8.081, 8.376, 7.178], [1.217, 0.791, 8.515], [8.147, 4.059, 12.039], [1.856, 8.238, 7.696], [2.161, 4.172, 17.005], [0.732, 10.488, 9.85], [8.982, 2.022, 6.897], [10.392, 9.069, 9.148], [2.595, 8.329, 13.619], [5.947, 7.287, 10.745], [4.029, 6.949, 15.236], [2.26, 1.358, 7.412], [3.602, 4.779, 7.681], [3.718, 9.927, 8.906], [7.913, 0.098, 14.924], [2.317, 4.683, 5.49], [7.155, 9.809, 10.882], [1.994, 0.296, 16.007], [7.567, 8.204, 8.737], [1.594, 2.268, 6.264], [10.159, 4.002, 5.652], [4.715, 6.122, 5.761], [6.066, 3.047, 6.566], [4.312, 6.671, 12.643], [4.171, 3.916, 10.177], [0.318, 7.854, 8.171], [0.245, 6.421, 8.945], [4.302, 9.136, 11.53], [8.157, 9.908, 6.637], [3.403, 1.013, 15.597], [4.162, 3.597, 8.624], [6.337, 10.268, 15.248], [1.126, 8.945, 13.838], [7.372, 3.883, 6.042], [3.384, 2.216, 8.225], [7.768, 0.681, 8.778], [3.17, 9.232, 7.529], [5.41, 7.195, 6.77], [2.055, 5.675, 13.79], [7.71, 5.753, 9.948], [9.616, 7.989, 15.808], [5.585, 6.609, 8.285], [2.811, 0.039, 6.636], [0.986, 1.239, 16.876], [9.612, 7.793, 7.051], [8.996, 4.578, 7.926], [4.389, 8.449, 6.838], [5.712, 3.369, 8.138], [3.509, 3.64, 16.301], [4.262, 0.108, 24.081], [5.286, 8.556, 17.144], [5.735, 0.109, 22.696], [3.261, 0.097, 20.392], [2.97, 8.866, 24.454], [8.255, 7.107, 22.502], [6.937, 5.419, 20.799], [4.681, 3.933, 19.221], [8.62, 3.567, 20.253], [8.258, 3.608, 22.503], [9.808, 0.182, 18.835], [4.263, 3.609, 24.084], [6.847, 5.361, 22.988], [4.588, 0.12, 18.664], [8.415, 6.978, 20.444], [5.73, 7.11, 22.694], [0.164, 1.858, 24.504], [0.163, 8.86, 24.507], [5.863, 1.917, 19.177], [7.184, 7.192, 18.807], [3.071, 3.548, 20.329], [7.151, 1.848, 20.805], [9.514, 5.364, 20.213], [3.009, 0.11, 22.496], [5.41, 8.857, 24.51], [1.814, 8.864, 20.898], [9.514, 3.608, 24.085], [4.507, 6.825, 18.956], [1.596, 5.363, 22.982], [9.701, 1.883, 20.639], [2.074, 7.724, 18.699], [7.153, 3.581, 18.833], [1.6, 1.86, 22.981], [0.479, 7.112, 22.692], [10.075, 8.351, 17.291], [6.85, 1.859, 22.99], [1.842, 1.922, 20.781], [2.002, 3.386, 18.521], [4.83, 0.085, 16.566], [5.895, 8.853, 19.19], [5.734, 3.61, 22.697], [2.306, 5.381, 20.776], [1.599, 8.861, 22.98], [0.484, 0.11, 22.691], [0.161, 5.36, 24.507], [5.408, 5.36, 24.51], [9.594, 8.646, 20.338], [6.072, 5.358, 18.837], [9.512, 7.109, 24.084], [8.261, 0.103, 22.504], [4.394, 8.869, 20.552], [0.822, 3.945, 16.122], [5.697, 1.898, 17.067], [8.489, 0.117, 20.376], [3.007, 3.611, 22.5], [9.517, 0.106, 24.083], [8.221, 5.361, 24.458], [8.224, 1.861, 24.459], [0.611, 1.748, 19.045], [2.967, 5.365, 24.453], [7.112, 8.848, 20.873], [8.561, 1.047, 16.007], [6.848, 8.859, 22.987], [3.003, 7.118, 22.498], [0.482, 3.611, 22.692], [2.971, 1.862, 24.453], [4.26, 7.111, 24.082], [5.411, 1.859, 24.51], [3.038, 7.254, 20.396], [1.86, 0.08, 19.005], [8.221, 8.858, 24.46], [3.391, 7.451, 17.138], [9.133, 1.97, 12.131], [5.734, 3.672, 11.759], [8.632, 8.716, 12.069], [8.262, 0.555, 13.386], [10.302, 5.122, 14.133], [4.362, 1.827, 20.548], [2.752, 9.408, 16.653], [5.495, 3.559, 13.994], [8.754, 6.646, 15.622], [1.163, 10.318, 14.705], [8.58, 9.069, 15.058], [0.398, 7.809, 14.826], [5.951, 5.338, 16.802], [7.032, 0.075, 18.952], [5.393, 3.584, 15.895], [10.238, 2.856, 13.376], [9.628, 2.706, 16.355], [2.407, 5.746, 17.191], [0.504, 9.011, 18.95], [8.536, 3.927, 15.458], [6.52, 7.352, 15.379], [9.315, 6.382, 12.032]]}, "structure_after_r2SCAN": {"cell_angstrom": [10.5, 10.5, 30.0], "elements": "O Si Si Si O O O Si O O O Si Si O Si O Si Si Si O Si O O Si O O O Si Si O O O O O Si O O Si O O Si O O O O Si O O Si O O O O Si O Si O O O Si Si O O Si O O O O O O O O Hf O O Hf O O O O Hf O O Hf Hf O Hf O O O Hf O Hf O O O O O Hf O Hf O O O Hf O O Hf O O Hf Hf O O Hf O O O O Hf Hf O O O O Hf O Hf O O Hf O O O Hf O O O Hf O Hf O O Hf Zr La La O La O O O O O O O O O Zr O Zr O Zr O La O", "tags": "1110001111100100011011100101100111000101100000110010101100000111001000012121221112122112221111122121211122121111212222112211112222121122222211211111111111111111111111", "positions_angstrom": [[10.022, 4.352, 10.284], [3.16, 6.864, 13.611], [6.742, 6.932, 9.362], [1.159, 3.825, 6.278], [6.919, 7.622, 6.294], [6.469, 1.469, 6.516], [7.297, 1.953, 11.007], [8.781, 5.167, 11.044], [6.355, 8.134, 13.103], [5.075, 0.936, 10.341], [9.58, 3.086, 18.047], [8.874, 3.632, 6.604], [10.361, 4.846, 8.779], [2.196, 10.533, 10.75], [3.841, 4.795, 6.082], [1.033, 4.197, 7.865], [7.846, 0.888, 7.193], [6.766, 0.678, 10.144], [3.811, 10.316, 10.44], [4.77, 3.497, 5.683], [5.232, 7.945, 11.958], [10.152, 0.859, 10.76], [0.266, 9.126, 12.196], [8.081, 8.376, 7.178], [1.217, 0.791, 8.515], [8.178, 4.04, 12.02], [1.856, 8.238, 7.696], [2.193, 4.183, 16.708], [0.738, 10.512, 9.872], [8.982, 2.022, 6.897], [10.392, 9.069, 9.148], [2.551, 8.36, 13.363], [6.017, 7.313, 10.71], [3.997, 7.055, 15.015], [2.26, 1.358, 7.412], [3.602, 4.779, 7.681], [3.718, 9.927, 8.906], [7.871, 0.042, 14.791], [2.317, 4.683, 5.49], [7.066, 9.802, 10.835], [1.879, 0.306, 15.736], [7.567, 8.204, 8.737], [1.594, 2.268, 6.264], [10.159, 4.002, 5.652], [4.715, 6.122, 5.761], [6.066, 3.047, 6.566], [4.283, 6.696, 12.433], [4.091, 3.951, 10.161], [0.318, 7.854, 8.171], [0.245, 6.421, 8.945], [4.344, 9.207, 11.486], [8.157, 9.908, 6.637], [3.296, 1.007, 15.34], [4.162, 3.597, 8.624], [6.288, 10.304, 15.073], [1.086, 8.976, 13.535], [7.372, 3.883, 6.042], [3.384, 2.216, 8.225], [7.768, 0.681, 8.778], [3.17, 9.232, 7.529], [5.41, 7.195, 6.77], [2.08, 5.705, 13.579], [7.696, 5.704, 9.914], [9.598, 7.95, 15.569], [5.585, 6.609, 8.285], [2.811, 0.039, 6.636], [0.877, 1.249, 16.602], [9.612, 7.793, 7.051], [8.996, 4.578, 7.926], [4.389, 8.449, 6.838], [5.712, 3.369, 8.138], [3.613, 3.684, 16.141], [4.212, 0.197, 23.821], [5.168, 8.64, 16.946], [5.685, 0.198, 22.436], [3.168, 0.184, 20.131], [2.92, 8.954, 24.193], [8.205, 7.196, 22.241], [6.856, 5.541, 20.56], [4.603, 4.03, 19.042], [8.564, 3.626, 19.919], [8.208, 3.697, 22.243], [9.734, 0.231, 18.571], [4.212, 3.697, 23.823], [6.797, 5.45, 22.727], [4.496, 0.194, 18.443], [8.343, 7.06, 20.172], [5.68, 7.198, 22.434], [0.113, 1.947, 24.244], [0.113, 8.948, 24.246], [5.768, 2.005, 18.951], [7.099, 7.294, 18.547], [2.965, 3.621, 20.069], [7.095, 1.939, 20.541], [9.422, 5.439, 19.923], [2.959, 0.198, 22.235], [5.36, 8.946, 24.249], [1.729, 8.956, 20.634], [9.464, 3.697, 23.824], [4.412, 6.89, 18.752], [1.546, 5.452, 22.722], [9.635, 1.963, 20.34], [1.971, 7.734, 18.46], [7.042, 3.67, 18.573], [1.55, 1.949, 22.72], [0.428, 7.2, 22.431], [10.059, 8.347, 17.031], [6.8, 1.947, 22.729], [1.753, 1.99, 20.51], [1.957, 3.431, 18.242], [4.742, 0.167, 16.346], [5.802, 8.945, 18.974], [5.684, 3.698, 22.436], [2.211, 5.457, 20.538], [1.549, 8.95, 22.719], [0.434, 0.199, 22.43], [0.111, 5.449, 24.246], [5.358, 5.449, 24.249], [9.523, 8.709, 20.062], [5.972, 5.454, 18.642], [9.462, 7.198, 23.823], [8.21, 0.191, 22.243], [4.3, 8.949, 20.321], [0.781, 3.964, 15.882], [5.623, 1.914, 16.862], [8.427, 0.192, 20.1], [2.957, 3.7, 22.239], [9.467, 0.195, 23.822], [8.171, 5.45, 24.197], [8.173, 1.95, 24.198], [0.534, 1.823, 18.715], [2.917, 5.454, 24.193], [7.047, 8.928, 20.626], [8.589, 0.93, 15.876], [6.798, 8.948, 22.726], [2.953, 7.207, 22.237], [0.432, 3.7, 22.431], [2.921, 1.95, 24.192], [4.209, 7.2, 23.822], [5.361, 1.947, 24.249], [2.943, 7.328, 20.148], [1.792, 0.15, 18.726], [8.171, 8.947, 24.199], [3.299, 7.495, 16.918], [9.081, 1.979, 12.132], [5.686, 3.669, 11.656], [8.576, 8.696, 11.958], [8.25, 0.493, 13.259], [10.473, 5.227, 13.943], [4.27, 1.906, 20.312], [2.564, 9.405, 16.404], [5.377, 3.734, 13.808], [8.815, 6.556, 15.394], [1.076, 10.346, 14.397], [8.497, 8.996, 14.885], [0.324, 7.836, 14.501], [5.841, 5.515, 16.634], [6.95, 0.15, 18.715], [5.633, 3.67, 15.719], [9.905, 2.823, 13.697], [9.438, 2.722, 15.976], [2.343, 5.788, 16.865], [0.451, 9.084, 18.688], [7.792, 3.647, 15.596], [6.476, 7.4, 15.314], [9.319, 6.368, 11.949]]}, "run_times": ["melt and quench of 2 cells with the learned potential PET-MAD, 64 runs (166 atoms): 2,901 to 5,282 s each on 4 vCPUs (AMD EPYC, Intel Xeon).", "r²SCAN relaxation, 128 runs (166 atoms): 140 to 1,942 s each on 16 vCPUs (AMD EPYC, Intel Xeon).", "HSE06 single point, 4 runs (166 atoms): 425 to 568 s each on 16 vCPUs (AMD EPYC)."]}